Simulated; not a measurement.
{"formula": "SrIrPdGaSn", "space_group": "P4/nmm", "property": "Mössbauer parameters", "of": {"nucleus": "193Ir"}, "method": {"name": "r²SCAN", "program": "dft", "known_error": "These runs use's own PAW data, which differ from the ground state's."}, "notes": ["Spin–orbit coupling is left out, which can move the gradients at and beside Ir and Sn. In our tests it moved some heavy elements' by next to nothing, and Bi's in Bi₂Se₃ by over half."], "structure": {"origin_choice": 2, "cell": {"a": 4.441, "c": 10.622}, "sites": [["Sr", "2c", 0.25, 0.25, 0.226], ["Ir", "2a", 0.75, 0.25, 0], ["Pd", "2c", 0.25, 0.25, 0.6472], ["Ga", "2c", 0.25, 0.25, 0.8909], ["Sn", "2b", 0.75, 0.25, 0.5]], "relaxed_in": "r²SCAN", "starting_structure": "a calculated one from the Open Quantum Materials Database"}, "values": {"sites": {"Ir": {"isomer_shift_mm_per_s": -0.34, "quadrupole_splitting_mm_per_s": 3.39, "Vzz_1e21_V_per_m2": 22.0, "asymmetry": 0, "Vzz_axis": "along c"}}}, "ground_state": {"method": "r²SCAN", "program": "dft", "energy_above_hull_meV_per_atom": 56, "magnetic_order": "none"}, "notes_on_the_results": {"notes": ["The parameters are for atoms at rest. Velocities are for the γ ray of 73 keV. The splitting has the sign of eQVzz, for the ground level's tabulated quadrupole moment Q of +751 mb (Stone, IAEA, INDC(NDS)-0833, 2021).", "By Löwdin's projections in the DFT code, Ir's d orbitals hold 8.16 electrons, and dxy + dx²−y² − (dxz + dyz)/2 − dz² is −0.25, with z along the axis of Vzz. These counts move charge from anions to cations, so they compare only between sites with like neighbours, and to about 0.03 electron. A positive imbalance makes Vzz more positive, but uneven p orbitals, which aren't counted, often outweigh it.", "The isomer shift is against Ir metal, from the density at the nucleus by a straight line that is fitted to the measured shifts of 7 sites. So few sites make the known error itself unsure, and five of them are complex ions, which we calculated in salts of our own choice."]}, "run_times": {"this_property": ["r²SCAN single point with electric field gradients (10 atoms, 1,960 k-points): 2.4 min on 4 vCPUs (Intel Xeon).", "r²SCAN single point with electric field gradients on a coarser k-mesh as a check (10 atoms, 864 k-points): 1.8 min on 4 vCPUs (Intel Xeon).", "r²SCAN single point (10 atoms, 432 k-points): 45 s on 4 vCPUs (Intel Xeon).", "Together these used 20 vCPU-minutes."]}}